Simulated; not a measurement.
{"formula": "Zn2V2O7", "space_group": "C2/c", "property": "large polarons", "method": {"name": "r²SCAN, by Fröhlich's model and Feynman's solution of it, from the band masses, the Born charges and the vibrations at Γ", "program": "dft", "known_error": "In our tests on six simple semiconductors and halides, the electrons' coupling lay within 20% of the value that follows from measurements in five (listed by Devreese, arXiv:cond-mat/0004497) and was half of it in CuCl (whose measured phonon we took from memory), and holes, edges of d or f bands and compounds of Pb, Bi or Po weren't tested."}, "notes": ["Masses are in electron masses, at the polar phonons' energy from each band edge, and α is the Fröhlich coupling. The model leaves out short-range forces, which can trap a carrier whatever its α.", "Here k is in the reciprocal vectors of the cell that is given.", "The remaining notes are on the crystal's structure and ground state.", "In our tests on thirteen oxides of pentavalent V, the gap in r²SCAN was from 13% narrower than the measured one to 30% wider, and more often wider."], "values": {"electron_frohlich_coupling": 4.02, "electron_polaron_binding_meV": 288, "electron_polaron_mass_m_e": null, "hole_frohlich_coupling": 3.35, "hole_polaron_binding_meV": 240, "hole_polaron_mass_m_e": 6.1, "mean_longitudinal_polar_phonon_meV": 69}, "structure": {"cell": {"a": 7.466, "b": 8.264, "c": 10.099, "beta": 111.62}, "sites": [["Zn", "8f", 0.1774, 0.0744, 0.4792], ["V", "8f", 0.2439, 0.2546, 0.7937], ["O", "4e", 0, 0.6887, 0.25], ["O", "8f", 0.1108, 0.0962, 0.1048], ["O", "8f", 0.2151, 0.2704, 0.3617], ["O", "8f", 0.2162, 0.4167, 0.1143]], "relaxed_in": "r²SCAN", "starting_structure": "a calculated one from the Materials Project"}, "ground_state": {"method": "r²SCAN", "program": "dft", "energy_above_hull_meV_per_atom": 0, "magnetic_order": "none"}, "notes_on_the_results": {"notes": ["ε∞ is 4.15 and ε₀ is 9.44, and 1/ε∞ − 1/ε₀, as a mean over directions, is 0.135. The longitudinal polar modes that screen most lie between 26 and 123 meV. One mean stands for them only roughly.", "Electrons, at the zone-boundary point k = (0.5, 0.5, 0): the conductivity mass is 3.1, and α uses ⟨√m⟩² = 4.0. Summed over the polar modes, α is 4.02, and with a mean phonon of 68 meV the length √(ħ/2mω) is 3.8 Å. The polaron is bound by 288 meV, and its mass is 13. With the band's anisotropy, the coupling adds to the polaron's mass, to first order, as α = 5.50 would in a round band. By direction and band, the masses run from about 1.6 to 130 or more, so one mass stands for them only roughly. The polaron's mass counts as no value, since at so strong a coupling it rises steeply with any error in α, and the carrier may trap itself. Many carriers would lie further from the edge than the band was followed, so the conductivity mass and the polaron's mass are rough.", "Holes, at Γ: the conductivity mass is 2.3, and α uses ⟨√m⟩² = 2.8. Summed over the polar modes, α is 3.35, and with a mean phonon of 68 meV the length √(ħ/2mω) is 4.5 Å. The polaron is bound by 240 meV, and its mass is 6.1. With the band's anisotropy, the coupling adds to the polaron's mass, to first order, as α = 4.45 would in a round band. By direction and band, the masses run from about 0.97 to 9.1 or more, so one mass stands for them only roughly. So heavy a carrier, with so short a length, may really be a small polaron, which this model doesn't describe.", "Each band within 0.12 eV of an edge is calculated out to 0.4 Å⁻¹ from it, and interpolated smoothly between the calculated directions. The conductivity mass is from the carriers' mean squared speed in those bands, by Boltzmann's weights. Their kT is set to two fifths of the phonons' energy, so that a parabolic band's current would be carried at that energy.", "For the coupling and the range of masses, a band is taken as a parabola in each direction, which understates α and the polaron's mass where it flattens further out. Where it doesn't reach the phonons' energy, the parabola is fitted where it comes nearest to that, and is rough. In the coupling, a split-off band counts by its Boltzmann factor at 300 K, or is left out if it's over 0.04 eV away and flat in some direction. A polaron's mass is the conductivity mass times the factor that Feynman's whole solution gives for the ellipsoid that best fits its band."]}, "run_times": {"this_property": ["r²SCAN DFPT Γ-point phonons, permittivity and Born charges with their ground state (22 atoms, 48 k-points): 2.6 h on 4 vCPUs (Intel Xeon Platinum 8259CL).", "r²SCAN single point with band energies, 2 runs (22 atoms, 30 k-points): 19 s (bands at 105 k-points) and 26 s (bands at 189 k-points) on 16 vCPUs.", "r²SCAN single point with band energies, 22 runs (22 atoms, 30 k-points): from 8 s (bands at 1 k-point) to 2.4 min (bands at 169 k-points) on 4 vCPUs, summing to 13 min.", "Together these used 12 vCPU-hours."]}}